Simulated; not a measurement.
{"material": "PdGe on InGaP₂(110)", "family": "semiconductors under one contact", "design": {"semiconductor": "InGaP2", "face": "(110)", "contact": "PdGe"}, "name": "PdGe on InGaP₂(110)", "semiconductor": "InGaP2", "semiconductor_face": "(110)", "contact": "PdGe", "contact_structure": "MnP type", "contact_space_group": "Pnma", "spin": "none, so any magnetic order is left out", "terminating_element": null, "segregated_element": null, "method": "Periodic cells of alternating semiconductor and contact, each with two interfaces and its own orientation of the contact, which takes the strain. The learned potential PET-MAD chose each cell's endings and arrangement. Our DFT code then relaxed all but the semiconductor's middle in r²SCAN (PAW, 480 eV). A barrier joins r²SCAN's Fermi level to the bulk's HSE06 band edges through the electrostatic potential in that middle, with spin–orbit coupling in the valence edge. It and the interface energy are means of the cell's two interfaces. The interface energy is against the bulk semiconductor and the strained contact, whose strain energy is the learned potential's, at the chemical potentials given, which are in the middle of any range that is left free, and against the pure element for any added atoms. That with no reservoir has each cell at the potentials that favour it least, of those that the two crystals allow with the difference between the two mixed elements held as given. A relaxation has settled once its forces are under 0.12 eV/Å and the next step promises under 0.03 eV, or once they are under 0.35 eV/Å and two steps have gained under 0.03 eV.", "check_against_measurements": {"summary": "The calculated electron barriers were compared with 84 published values, for cleanly laid metals and a few silicides on 16 semiconductors, and their difference between two semiconductors under one contact was 0.42 eV off (root mean square), or 0.38 eV without two partly finished cases. Diamond, SiC, GaN and ZnO were then set aside, as their barriers had been 0.6 to 1.2 eV off in separate checks of changing the contact, and on the other eleven it was 0.30 eV off, against 0.58 eV for predicting none, with barriers that were 0.16 eV too low on average, and nearly 0.4 eV on ZnS, ZnTe and CdTe. The difference between two contacts on one III–V crystal was worse than predicting none, and so was that between two nitrides or other such compounds on Si or Ge. On Ge, counting a later comparison, six of the seven contacts that were calculated under 0.35 eV measure 0.49 to 0.60. The ordered alloys, InAs, GaSb, AlSb, AlP, BP, BAs, BeTe, CdSe, the polar faces of CdS, compound contacts on any of these but Si and Ge, hole barriers, interface energies and the effect of changing the face are unchecked.", "properties": {"electron barrier": {"bar": "missed, with an error in a change of 0.42 eV, against a bar of 0.40 and 1.50 for predicting no change, once two partly finished cases are counted", "least_change_taken_as_resolved": "0.45 eV"}}, "failed": {"a barrier's change between two contacts on one III–V crystal": "an error in a change of 0.22 eV, against a bar of 0.40 and 0.17 for predicting no change", "a barrier's change between two nitrides or other such compounds on Si or Ge": "an error in a change of 0.36 eV, against a bar of 0.40 and 0.26 for predicting no change"}}, "notes": ["every interface is clean and at 0 K; the search lets the outer 3 to 4 Å of each crystal mix, which for a reactive metal can take up most or all of the contact, as that may be only 11 Å thick", "the search is short and can miss the lowest arrangement, and the barriers have no image lowering or band bending", "the k-mesh is shifted to leave out the zone's centre, so states at a band's very edge aren't sampled; a negative barrier means that the Fermi level lies in the band, and its size is rough", "VASP supplied the band edges' small steps from the k-mesh to the true extrema, and the spin–orbit shift", "the two mixed elements' chemical potentials differ as the energies of formation of InP and GaP do, or as nearly as the contact allows", "InGaP₂ is an ordered crystal, which stands for the alloy with equal parts"], "caution": "Some of these results are doubtful; see the notes after them.", "electron_barrier_eV": 0.92, "hole_barrier_eV": 0.81, "hse06_band_gap_eV": 1.73, "interface_energy_J_per_m2": 0.81, "interface_energy_with_no_reservoir_J_per_m2": 1.09, "values_are": "means over the cells", "cells_without_a_result": 0, "barrier_standard_error_eV": 0.08, "barrier_standard_error_is": "from the 0.14 eV by which such a contact's cells usually scatter", "chemical_potentials_against_the_elements_eV": {"In": -0.35, "Ga": -0.64, "P": -0.35, "Pd": -0.42, "Ge": -0.42}, "cells": [{"contact_face": "(100)", "contact_strains_percent": [4.7, -2.3], "area_angstrom2": 114.3, "formula": "Ga30Ge51In35P65Pd62", "electron_barrier_eV": 0.9, "hole_barrier_eV": 0.83, "interface_energy_J_per_m2": 0.71, "rough_electron_barriers_at_the_semiconductors_upper_and_lower_faces_from_the_field_in_its_middle_eV": [0.95, 0.85], "k_mesh": [4, 2, 1], "largest_force_eV_per_angstrom": 0.102, "relaxation_settled": true, "thickest_mixed_layer_angstrom": 0.3, "contact_atoms": 113, "contact_atoms_over_3.6_angstrom_from_the_semiconductors": 76, "structure_from_the_learned_potential": {"lattice_angstrom": [[-8.004, 5.714, 0.0], [-4.002, -11.427, 0.0], [2.395, -3.033, 42.204]], "species": ["Pd", "Pd", "Pd", "Pd", "Pd", "Pd", "Pd", "Pd", "Pd", "Pd", "Ge", "Ge", "Ge", "Ge", "Ge", "Ge", "Ge", "Ge", "Ge", "Ge", "Pd", "Pd", "Pd", "Pd", "Pd", "Pd", "Pd", "Pd", "Pd", "Pd", "In", "In", "Pd", "P", "P", "In", "In", "Ge", "In", "P", "P", "P", "P", "P", "Ga", "P", "Ga", "P", "Ga", "Ga", "Ga", "In", "In", "In", "In", "P", "In", "P", "P", "P", "P", "Ga", "P", "Ga", "P", "Ga", "P", "Ga", "P", "Ga", "P", "P", "In", "P", "In", "P", "In", "P", "In", "P", "In", "Ga", "P", "Ga", "P", "Ga", "P", "Ga", "P", "Ga", "P", "P", "In", "P", "In", "P", "In", "P", "In", "P", "In", "Ga", "P", "Ga", "P", "Ga", "P", "Ga", "P", "Ga", "P", "P", "In", "P", "In", "P", "In", "P", "In", "P", "In", "Ga", "P", "Ga", "P", "Ga", "P", "Ga", "P", "Ga", "P", "P", "P", "P", "P", "P", "In", "In", "In", "In", "In", "Ga", "Ga", "Ga", "P", "P", "Ga", "P", "Ga", "P", "P", "P", "P", "P", "In", "In", "In", "In", "P", "P", "In", "Pd", "P", "Pd", "Pd", "Pd", "Pd", "Pd", "Pd", "Pd", "Pd", "Pd", "Pd", "Ge", "Ge", "Ge", "Ge", "Ge", "Ge", "Ge", "Ge", "Ge", "Ge", "Pd", "Pd", "Pd", "Pd", "Pd", "Pd", "Pd", "Pd", "Pd", "Pd", "Ge", "Ge", "Ge", "Ge", "Ge", "Ge", "Ge", "Ge", "Ge", "Ge", "Pd", "Pd", "Pd", "Pd", "Pd", "Pd", "Pd", "Pd", "Pd", "Pd", "Ge", "Ge", "Ge", "Ge", "Ge", "Ge", "Ge", "Ge", "Ge", "Ge", "Pd", "Pd", "Pd", "Pd", "Pd", "Pd", "Pd", "Pd", "Pd", "Pd", "Ge", "Ge", "Ge", "Ge", "Ge", "Ge", "Ge", "Ge", "Ge", "Ge"], "cartesian_positions_angstrom": [[-4.596, 2.642, -16.804], [-9.46, -5.295, -16.752], [-3.831, -0.754, -16.741], [-10.328, -1.852, -16.723], [-6.709, 0.464, -16.72], [-4.273, -9.874, -16.707], [-7.526, 3.978, -16.692], [-6.079, -2.695, -16.679], [-5.184, -6.323, -16.662], [-3.29, -4.029, -16.493], [-7.641, -6.748, -15.678], [-9.418, 0.273, -15.588], [-2.675, 1.282, -15.671], [-8.512, -3.253, -15.603], [-2.015, -2.103, -15.534], [-6.241, 2.336, -14.994], [-4.024, -7.914, -14.923], [-5.291, -4.309, -14.91], [-5.482, -0.797, -14.824], [-10.988, -5.721, -14.777], [-3.862, 2.683, -13.993], [-7.605, 0.526, -13.944], [-8.694, -5.16, -13.937], [-3.114, -0.444, -13.942], [-9.506, -1.651, -13.912], [-8.135, 3.6, -13.899], [-4.869, -10.067, -13.891], [-6.011, -6.514, -13.9], [-6.867, -2.67, -13.835], [-3.455, -5.396, -13.707], [-1.64, -3.853, -12.498], [-10.547, -3.622, -12.436], [-5.53, -0.503, -12.358], [-8.193, -6.831, -12.27], [-7.85, -1.129, -12.215], [-4.91, -3.44, -12.165], [-6.162, 2.84, -12.163], [-1.018, -0.598, -12.184], [-5.991, -8.537, -11.955], [-3.868, -6.942, -11.952], [-3.327, -1.368, -11.711], [-6.026, 1.246, -10.147], [-10.058, -4.476, -10.097], [-5.904, -4.484, -10.067], [-7.989, -5.759, -10.109], [-1.915, -4.466, -10.019], [-8.009, -0.13, -9.971], [-2.07, 1.486, -9.87], [-3.951, 0.042, -9.902], [-3.898, -5.786, -9.882], [-0.132, 0.076, -9.883], [-6.002, 2.824, -8.072], [-5.968, -2.917, -8.066], [-9.991, -2.923, -8.061], [-1.992, -2.866, -8.043], [-8.051, -6.964, -8.033], [-6.037, -8.439, -7.885], [-7.973, -1.386, -7.99], [-8.012, 4.394, -7.996], [-4.005, -1.316, -7.978], [-3.949, -7.057, -7.926], [-8.004, -5.714, -6.003], [-6.003, 1.308, -6.003], [-8.004, 0.0, -6.003], [-10.005, -4.406, -6.003], [-4.002, -5.714, -6.003], [-2.001, 1.308, -6.003], [-4.002, 0.0, -6.003], [-6.003, -4.406, -6.003], [0.0, 0.0, -6.003], [-2.001, -4.406, -6.003], [-8.004, -7.021, -4.002], [-6.003, 2.857, -4.002], [-8.004, -1.308, -4.002], [-10.005, -2.857, -4.002], [-4.002, -7.021, -4.002], [-6.003, -8.57, -4.002], [-4.002, -1.308, -4.002], [-6.003, -2.857, -4.002], [-8.004, 4.406, -4.002], [-2.001, -2.857, -4.002], [-8.004, -5.714, -2.001], [-6.003, 1.308, -2.001], [-8.004, 0.0, -2.001], [-10.005, -4.406, -2.001], [-4.002, -5.714, -2.001], [-2.001, 1.308, -2.001], [-4.002, 0.0, -2.001], [-6.003, -4.406, -2.001], [0.0, 0.0, -2.001], [-2.001, -4.406, -2.001], [-8.004, -7.021, 0.0], [-6.003, 2.857, 0.0], [-8.004, -1.308, 0.0], [-10.005, -2.857, 0.0], [-4.002, -7.021, 0.0], [-6.003, -8.57, 0.0], [-4.002, -1.308, 0.0], [-6.003, -2.857, 0.0], [-8.004, 4.406, 0.0], [-2.001, -2.857, 0.0], [-8.004, -5.714, 2.001], [-6.003, 1.308, 2.001], [-8.004, 0.0, 2.001], [-10.005, -4.406, 2.001], [-4.002, -5.714, 2.001], [-2.001, 1.308, 2.001], [-4.002, 0.0, 2.001], [-6.003, -4.406, 2.001], [0.0, 0.0, 2.001], [-2.001, -4.406, 2.001], [-8.004, -7.021, 4.002], [-6.003, 2.857, 4.002], [-8.004, -1.308, 4.002], [-10.005, -2.857, 4.002], [-4.002, -7.021, 4.002], [-6.003, -8.57, 4.002], [-4.002, -1.308, 4.002], [-6.003, -2.857, 4.002], [-8.004, 4.406, 4.002], [-2.001, -2.857, 4.002], [-8.004, -5.714, 6.003], [-6.003, 1.308, 6.003], [-8.004, 0.0, 6.003], [-10.005, -4.406, 6.003], [-4.002, -5.714, 6.003], [-2.001, 1.308, 6.003], [-4.002, 0.0, 6.003], [-6.003, -4.406, 6.003], [0.0, 0.0, 6.003], [-2.001, -4.406, 6.003], [-8.015, 4.372, 7.905], [-3.984, -7.071, 7.95], [-8.007, -1.287, 7.996], [-7.998, -7.03, 8.029], [-4.02, -1.292, 8.069], [-2.034, -2.848, 7.996], [-6.009, -8.582, 8.006], [-5.992, 2.854, 8.017], [-9.967, -2.878, 8.016], [-6.019, -2.87, 8.092], [-8.013, 5.698, 9.822], [-4.0, -5.795, 9.914], [-8.053, 0.036, 9.98], [-2.074, -4.404, 9.979], [-10.008, -4.494, 9.985], [-7.998, -5.777, 10.07], [-6.007, 1.292, 10.011], [-3.998, 0.015, 10.09], [-1.982, 1.322, 10.05], [-5.984, -4.498, 10.089], [-8.041, 4.168, 11.591], [-7.932, -1.504, 11.721], [-3.884, -6.944, 11.976], [-5.888, -8.443, 11.932], [-9.99, -2.95, 11.95], [-2.199, -2.917, 12.03], [-5.998, 2.601, 12.166], [-8.132, -6.831, 12.339], [-4.006, -0.664, 12.462], [-5.68, -4.077, 12.588], [-6.133, -1.347, 13.08], [-7.966, 5.487, 13.327], [-3.704, -5.675, 14.004], [-8.715, -1.347, 14.041], [-7.825, -5.033, 14.058], [-3.923, -2.596, 14.079], [-2.286, -0.172, 14.124], [-4.973, 0.986, 14.119], [-7.144, -8.199, 14.221], [-9.886, -7.004, 14.24], [-10.89, -3.954, 14.233], [-9.338, 1.754, 14.32], [-7.309, 0.525, 14.833], [-5.897, -6.247, 15.032], [-6.9, -2.868, 15.039], [-8.383, 3.878, 15.126], [-5.296, -9.581, 15.143], [-10.574, -1.758, 15.514], [-3.944, -0.634, 15.886], [-4.874, 2.792, 15.93], [-3.198, -4.072, 15.938], [-9.566, -5.152, 15.942], [-5.131, -2.598, 16.853], [-8.011, -1.293, 16.847], [-1.528, -0.226, 16.888], [-7.11, -4.829, 16.891], [-4.251, -6.146, 16.937], [-5.86, 0.724, 16.94], [-6.426, -8.108, 16.982], [-6.701, 4.237, 16.993], [-3.546, -9.369, 16.972], [-8.725, 1.971, 17.048], [-8.267, -6.763, 18.05], [-9.06, -3.321, 17.919], [-3.405, 1.203, 17.982], [-9.867, -0.004, 17.977], [-2.59, -2.266, 17.99], [-6.972, 2.306, 18.749], [-7.846, 5.798, 18.694], [-6.283, -1.126, 18.672], [-4.663, -7.937, 18.768], [-5.436, -4.497, 18.682], [-7.095, -8.356, 19.797], [-7.932, -4.813, 19.755], [-2.257, -0.34, 19.763], [-8.698, -1.491, 19.784], [-1.486, -3.795, 19.813], [-5.98, 4.4, 19.823], [-10.75, -3.64, 19.788], [-5.119, 0.853, 19.786], [-3.584, -5.896, 19.798], [-4.36, -2.474, 19.76], [-6.063, -6.276, 20.845], [-6.81, -2.846, 20.854], [-5.193, -9.748, 20.857], [-7.586, 0.519, 20.839], [-8.394, 3.942, 20.851], [-4.809, 2.781, 21.569], [-9.629, -5.15, 21.597], [-3.954, -0.618, 21.582], [-10.434, -1.717, 21.58], [-3.23, -4.011, 21.58], [-6.346, -8.217, 22.621], [-7.217, -4.729, 22.62], [-1.513, -0.223, 22.619], [-7.99, -1.324, 22.7], [-8.737, 2.022, 22.63], [-6.664, 4.188, 22.653], [-3.497, -9.436, 22.666], [-5.862, 0.738, 22.648], [-4.33, -6.017, 22.651], [-5.109, -2.581, 22.651], [-8.223, -6.805, 23.682], [-9.089, -3.313, 23.757], [-3.418, 1.181, 23.702], [-9.897, 0.05, 23.741], [-2.619, -2.268, 23.681], [-7.012, 2.269, 24.427], [-7.748, 5.728, 24.414], [-6.258, -1.103, 24.522], [-4.637, -7.878, 24.443], [-5.545, -4.467, 24.425]]}, "structure_relaxed_in_r2scan": {"lattice_angstrom": [[-8.004, 5.714, 0.0], [-4.002, -11.427, 0.0], [2.432, -3.036, 42.211]], "species": ["Pd", "Pd", "Pd", "Pd", "Pd", "Pd", "Pd", "Pd", "Pd", "Pd", "Ge", "Ge", "Ge", "Ge", "Ge", "Ge", "Ge", "Ge", "Ge", "Ge", "Pd", "Pd", "Pd", "Pd", "Pd", "Pd", "Pd", "Pd", "Pd", "Pd", "In", "In", "Pd", "P", "P", "In", "In", "Ge", "In", "P", "P", "P", "P", "P", "Ga", "P", "Ga", "P", "Ga", "Ga", "Ga", "In", "In", "In", "In", "P", "In", "P", "P", "P", "P", "Ga", "P", "Ga", "P", "Ga", "P", "Ga", "P", "Ga", "P", "P", "In", "P", "In", "P", "In", "P", "In", "P", "In", "Ga", "P", "Ga", "P", "Ga", "P", "Ga", "P", "Ga", "P", "P", "In", "P", "In", "P", "In", "P", "In", "P", "In", "Ga", "P", "Ga", "P", "Ga", "P", "Ga", "P", "Ga", "P", "P", "In", "P", "In", "P", "In", "P", "In", "P", "In", "Ga", "P", "Ga", "P", "Ga", "P", "Ga", "P", "Ga", "P", "P", "P", "P", "P", "P", "In", "In", "In", "In", "In", "Ga", "Ga", "Ga", "P", "P", "Ga", "P", "Ga", "P", "P", "P", "P", "P", "In", "In", "In", "In", "P", "P", "In", "Pd", "P", "Pd", "Pd", "Pd", "Pd", "Pd", "Pd", "Pd", "Pd", "Pd", "Pd", "Ge", "Ge", "Ge", "Ge", "Ge", "Ge", "Ge", "Ge", "Ge", "Ge", "Pd", "Pd", "Pd", "Pd", "Pd", "Pd", "Pd", "Pd", "Pd", "Pd", "Ge", "Ge", "Ge", "Ge", "Ge", "Ge", "Ge", "Ge", "Ge", "Ge", "Pd", "Pd", "Pd", "Pd", "Pd", "Pd", "Pd", "Pd", "Pd", "Pd", "Ge", "Ge", "Ge", "Ge", "Ge", "Ge", "Ge", "Ge", "Ge", "Ge", "Pd", "Pd", "Pd", "Pd", "Pd", "Pd", "Pd", "Pd", "Pd", "Pd", "Ge", "Ge", "Ge", "Ge", "Ge", "Ge", "Ge", "Ge", "Ge", "Ge"], "cartesian_positions_angstrom": [[-4.622, 2.647, -16.782], [-9.468, -5.325, -16.748], [-3.842, -0.776, -16.734], [-10.379, -1.829, -16.702], [-6.769, 0.53, -16.734], [-4.296, -9.819, -16.714], [-7.542, 3.926, -16.701], [-6.096, -2.71, -16.674], [-5.233, -6.307, -16.637], [-3.261, -4.078, -16.547], [-7.63, -6.771, -15.697], [-9.396, 0.249, -15.599], [-2.688, 1.259, -15.702], [-8.59, -3.236, -15.605], [-2.019, -2.163, -15.544], [-6.25, 2.32, -14.975], [-4.067, -7.919, -14.911], [-5.314, -4.307, -14.928], [-5.513, -0.803, -14.873], [-10.993, -5.759, -14.801], [-3.869, 2.647, -13.954], [-7.619, 0.518, -13.925], [-8.681, -5.196, -13.957], [-3.136, -0.433, -13.947], [-9.559, -1.612, -13.795], [-8.141, 3.589, -13.905], [-4.866, -10.107, -13.912], [-6.054, -6.546, -13.842], [-6.952, -2.712, -13.852], [-3.514, -5.39, -13.698], [-1.689, -3.818, -12.515], [-10.57, -3.698, -12.466], [-5.519, -0.685, -12.44], [-8.16, -6.842, -12.28], [-7.808, -1.108, -12.186], [-4.908, -3.435, -12.197], [-6.167, 2.827, -12.173], [-1.032, -0.606, -12.193], [-5.938, -8.598, -11.98], [-3.782, -6.975, -11.965], [-3.326, -1.332, -11.675], [-6.024, 1.307, -10.08], [-10.039, -4.492, -10.103], [-5.887, -4.494, -10.082], [-7.968, -5.766, -10.122], [-1.909, -4.456, -10.013], [-7.99, -0.103, -9.965], [-2.057, 1.499, -9.85], [-3.959, 0.067, -9.892], [-3.877, -5.791, -9.901], [-0.125, 0.062, -9.915], [-6.005, 2.851, -8.043], [-5.963, -2.918, -8.076], [-9.981, -2.931, -8.072], [-1.99, -2.861, -8.039], [-8.043, -6.96, -8.028], [-6.026, -8.433, -7.875], [-7.971, -1.385, -7.984], [-8.018, 4.404, -7.991], [-4.004, -1.313, -7.965], [-3.935, -7.057, -7.929], [-8.004, -5.714, -6.003], [-6.003, 1.308, -6.003], [-8.004, 0.0, -6.003], [-10.005, -4.406, -6.003], [-4.002, -5.714, -6.003], [-2.001, 1.308, -6.003], [-4.002, 0.0, -6.003], [-6.003, -4.406, -6.003], [0.0, 0.0, -6.003], [-2.001, -4.406, -6.003], [-8.004, -7.021, -4.002], [-6.003, 2.857, -4.002], [-8.004, -1.308, -4.002], [-10.005, -2.857, -4.002], [-4.002, -7.021, -4.002], [-6.003, -8.57, -4.002], [-4.002, -1.308, -4.002], [-6.003, -2.857, -4.002], [-8.004, 4.406, -4.002], [-2.001, -2.857, -4.002], [-8.004, -5.714, -2.001], [-6.003, 1.308, -2.001], [-8.004, 0.0, -2.001], [-10.005, -4.406, -2.001], [-4.002, -5.714, -2.001], [-2.001, 1.308, -2.001], [-4.002, 0.0, -2.001], [-6.003, -4.406, -2.001], [0.0, 0.0, -2.001], [-2.001, -4.406, -2.001], [-8.004, -7.021, 0.0], [-6.003, 2.857, 0.0], [-8.004, -1.308, 0.0], [-10.005, -2.857, 0.0], [-4.002, -7.021, 0.0], [-6.003, -8.57, 0.0], [-4.002, -1.308, 0.0], [-6.003, -2.857, 0.0], [-8.004, 4.406, 0.0], [-2.001, -2.857, 0.0], [-8.004, -5.714, 2.001], [-6.003, 1.308, 2.001], [-8.004, 0.0, 2.001], [-10.005, -4.406, 2.001], [-4.002, -5.714, 2.001], [-2.001, 1.308, 2.001], [-4.002, 0.0, 2.001], [-6.003, -4.406, 2.001], [0.0, 0.0, 2.001], [-2.001, -4.406, 2.001], [-8.004, -7.021, 4.002], [-6.003, 2.857, 4.002], [-8.004, -1.308, 4.002], [-10.005, -2.857, 4.002], [-4.002, -7.021, 4.002], [-6.003, -8.57, 4.002], [-4.002, -1.308, 4.002], [-6.003, -2.857, 4.002], [-8.004, 4.406, 4.002], [-2.001, -2.857, 4.002], [-8.004, -5.714, 6.003], [-6.003, 1.308, 6.003], [-8.004, 0.0, 6.003], [-10.005, -4.406, 6.003], [-4.002, -5.714, 6.003], [-2.001, 1.308, 6.003], [-4.002, 0.0, 6.003], [-6.003, -4.406, 6.003], [0.0, 0.0, 6.003], [-2.001, -4.406, 6.003], [-8.02, 4.363, 7.906], [-3.985, -7.092, 7.931], [-7.996, -1.296, 7.993], [-8.003, -7.036, 8.024], [-4.016, -1.284, 8.07], [-2.043, -2.848, 7.996], [-6.014, -8.585, 8.009], [-5.996, 2.842, 8.03], [-9.959, -2.882, 8.021], [-6.007, -2.868, 8.089], [-8.017, 5.689, 9.834], [-4.0, -5.808, 9.893], [-8.06, 0.006, 10.008], [-2.069, -4.422, 9.96], [-10.008, -4.508, 9.982], [-7.989, -5.774, 10.061], [-6.008, 1.282, 10.027], [-3.994, 0.01, 10.115], [-1.99, 1.32, 10.051], [-5.979, -4.5, 10.074], [-8.067, 4.14, 11.595], [-7.926, -1.576, 11.706], [-3.881, -6.928, 11.958], [-5.886, -8.421, 11.933], [-10.006, -2.956, 11.964], [-2.222, -2.962, 12.021], [-6.059, 2.551, 12.221], [-8.132, -6.769, 12.362], [-3.959, -0.678, 12.48], [-5.697, -4.023, 12.586], [-6.122, -1.29, 13.07], [-7.977, 5.475, 13.311], [-3.68, -5.638, 13.984], [-8.695, -1.329, 14.049], [-7.826, -5.0, 14.054], [-3.898, -2.621, 14.062], [-2.274, -0.17, 14.14], [-4.949, 0.976, 14.142], [-7.179, -8.166, 14.205], [-9.867, -6.98, 14.189], [-10.929, -3.963, 14.235], [-9.314, 1.714, 14.307], [-7.294, 0.511, 14.876], [-5.886, -6.226, 15.01], [-6.875, -2.824, 15.03], [-8.395, 3.874, 15.101], [-5.332, -9.572, 15.17], [-10.572, -1.766, 15.486], [-3.914, -0.631, 15.908], [-4.877, 2.789, 15.946], [-3.191, -4.074, 15.93], [-9.565, -5.132, 15.944], [-5.107, -2.59, 16.869], [-7.99, -1.31, 16.873], [-1.535, -0.201, 16.907], [-7.152, -4.748, 16.875], [-4.269, -6.136, 16.917], [-5.842, 0.71, 16.955], [-6.413, -8.104, 16.976], [-6.71, 4.239, 16.97], [-3.545, -9.383, 16.965], [-8.718, 2.02, 17.029], [-8.275, -6.741, 18.002], [-9.072, -3.295, 17.952], [-3.4, 1.238, 18.023], [-9.876, 0.016, 17.947], [-2.603, -2.26, 17.988], [-6.979, 2.33, 18.739], [-7.851, 5.812, 18.712], [-6.266, -1.101, 18.703], [-4.664, -7.911, 18.77], [-5.448, -4.498, 18.67], [-7.116, -8.276, 19.797], [-7.917, -4.89, 19.763], [-2.256, -0.374, 19.765], [-8.711, -1.461, 19.76], [-1.468, -3.79, 19.787], [-5.978, 4.4, 19.804], [-10.747, -3.627, 19.788], [-5.12, 0.921, 19.798], [-3.568, -5.867, 19.791], [-4.351, -2.508, 19.764], [-6.011, -6.267, 20.845], [-6.821, -2.87, 20.836], [-5.21, -9.739, 20.832], [-7.571, 0.521, 20.834], [-8.384, 3.933, 20.868], [-4.794, 2.804, 21.579], [-9.622, -5.151, 21.598], [-3.968, -0.632, 21.567], [-10.433, -1.725, 21.568], [-3.2, -4.017, 21.581], [-6.344, -8.198, 22.631], [-7.196, -4.734, 22.636], [-1.524, -0.196, 22.623], [-7.989, -1.313, 22.653], [-8.706, 2.023, 22.625], [-6.66, 4.194, 22.667], [-3.503, -9.446, 22.66], [-5.872, 0.764, 22.659], [-4.316, -6.013, 22.664], [-5.126, -2.604, 22.658], [-8.217, -6.79, 23.688], [-9.1, -3.306, 23.736], [-3.42, 1.195, 23.69], [-9.886, 0.063, 23.731], [-2.608, -2.251, 23.662], [-6.995, 2.286, 24.436], [-7.759, 5.748, 24.408], [-6.286, -1.09, 24.468], [-4.636, -7.861, 24.431], [-5.538, -4.453, 24.441]]}}, {"contact_face": "(010)", "contact_strains_percent": [-1.1, -4.5], "area_angstrom2": 68.6, "formula": "Ga18Ge23In22P40Pd28", "electron_barrier_eV": 0.89, "hole_barrier_eV": 0.84, "interface_energy_J_per_m2": 0.93, "k_mesh": [6, 2, 1], "largest_force_eV_per_angstrom": 0.092, "relaxation_settled": true, "thickest_mixed_layer_angstrom": 0.4, "contact_atoms": 51, "contact_atoms_over_3.6_angstrom_from_the_semiconductors": 29, "structure_from_the_learned_potential": {"lattice_angstrom": [[0.0, 5.714, 0.0], [-12.006, 0.0, 0.0], [0.032, -2.306, 38.642]], "species": ["Pd", "Pd", "Ge", "Ge", "Ge", "Pd", "Ge", "Pd", "Pd", "Ge", "Pd", "Ge", "Pd", "Ge", "Pd", "In", "Pd", "In", "P", "In", "P", "P", "In", "P", "Ga", "P", "P", "Ga", "Ga", "In", "In", "In", "P", "P", "P", "Ga", "P", "Ga", "P", "Ga", "P", "P", "In", "P", "In", "P", "In", "Ga", "P", "Ga", "P", "Ga", "P", "P", "In", "P", "In", "P", "In", "Ga", "P", "Ga", "P", "Ga", "P", "P", "In", "P", "In", "P", "In", "Ga", "P", "Ga", "P", "Ga", "P", "P", "P", "P", "In", "In", "In", "Ga", "Ga", "Ga", "P", "P", "P", "P", "P", "In", "In", "P", "In", "Pd", "P", "Pd", "Pd", "Pd", "Pd", "Ge", "Ge", "Pd", "Pd", "Ge", "Ge", "Pd", "Pd", "Pd", "Pd", "Ge", "Ge", "Ge", "Ge", "Ge", "Ge", "Ge", "Ge", "Pd", "Pd", "Pd", "Pd", "Pd", "Pd", "Pd", "Pd", "Ge", "Ge", "Ge", "Ge"], "cartesian_positions_angstrom": [[-9.768, 1.459, -16.54], [-3.664, 1.544, -16.203], [-7.444, 0.389, -16.324], [-1.22, 0.445, -16.215], [-5.396, 3.41, -16.186], [-9.101, 4.282, -16.307], [-11.426, 3.332, -16.329], [-3.008, 4.417, -16.036], [-6.159, 1.641, -14.623], [-2.08, 2.636, -14.556], [0.182, 1.606, -14.518], [-8.534, 2.466, -14.556], [-6.912, 4.459, -14.406], [-4.62, 5.5, -14.274], [-0.415, 4.529, -14.397], [-9.814, 5.552, -13.86], [-2.502, 0.502, -13.409], [-5.89, 2.899, -12.239], [-8.068, 4.501, -12.057], [-9.962, 2.7, -12.065], [-11.996, 4.276, -11.999], [-3.884, 4.563, -11.967], [-2.043, 2.786, -11.823], [-6.008, 1.392, -10.117], [-7.982, 5.732, -10.036], [-9.998, 1.259, -10.002], [-1.986, 1.227, -9.892], [-11.978, 5.639, -10.027], [-4.047, 5.753, -9.939], [-6.016, 2.847, -8.028], [-9.987, 2.856, -8.021], [-1.991, 2.882, -7.977], [-7.988, 4.426, -8.022], [-11.987, 4.399, -7.989], [-4.023, 4.402, -7.984], [-8.004, 0.0, -6.003], [-10.005, 1.308, -6.003], [-4.002, 0.0, -6.003], [-6.003, 1.308, -6.003], [0.0, 0.0, -6.003], [-2.001, 1.308, -6.003], [-8.004, 4.406, -4.002], [-10.005, 2.857, -4.002], [-4.002, 4.406, -4.002], [-6.003, 2.857, -4.002], [0.0, 4.406, -4.002], [-2.001, 2.857, -4.002], [-8.004, 0.0, -2.001], [-10.005, 1.308, -2.001], [-4.002, 0.0, -2.001], [-6.003, 1.308, -2.001], [0.0, 0.0, -2.001], [-2.001, 1.308, -2.001], [-8.004, 4.406, 0.0], [-10.005, 2.857, 0.0], [-4.002, 4.406, 0.0], [-6.003, 2.857, 0.0], [0.0, 4.406, 0.0], [-2.001, 2.857, 0.0], [-8.004, 0.0, 2.001], [-10.005, 1.308, 2.001], [-4.002, 0.0, 2.001], [-6.003, 1.308, 2.001], [0.0, 0.0, 2.001], [-2.001, 1.308, 2.001], [-8.004, 4.406, 4.002], [-10.005, 2.857, 4.002], [-4.002, 4.406, 4.002], [-6.003, 2.857, 4.002], [0.0, 4.406, 4.002], [-2.001, 2.857, 4.002], [-8.004, 0.0, 6.003], [-10.005, 1.308, 6.003], [-4.002, 0.0, 6.003], [-6.003, 1.308, 6.003], [0.0, 0.0, 6.003], [-2.001, 1.308, 6.003], [-8.004, 4.381, 7.942], [-0.018, 4.389, 7.972], [-4.0, 4.394, 8.018], [-10.03, 2.856, 8.015], [-5.981, 2.851, 8.029], [-2.015, 2.826, 8.043], [-8.021, 5.781, 9.823], [-0.007, 5.677, 9.96], [-4.01, 5.606, 10.068], [-10.031, 1.308, 10.03], [-2.037, 1.229, 10.027], [-5.987, 1.292, 10.042], [-8.012, 4.43, 11.733], [-0.122, 4.313, 11.904], [-9.921, 2.74, 12.138], [-2.056, 2.574, 12.176], [-3.914, 4.463, 12.236], [-5.688, 2.416, 12.321], [-6.148, 4.95, 13.199], [-8.375, 5.824, 13.374], [-1.328, 5.781, 13.386], [-11.853, 2.974, 13.993], [-3.822, 4.932, 14.768], [-9.168, 1.951, 14.78], [-5.32, 1.178, 14.717], [-11.57, 0.76, 14.898], [-2.903, 2.005, 14.889], [-9.803, 4.806, 15.076], [-7.472, 3.818, 14.983], [-1.608, 4.062, 15.238], [-6.724, 2.075, 16.654], [-0.703, 2.106, 16.8], [-6.029, 4.971, 16.707], [-0.012, 4.95, 16.94], [-2.53, 0.331, 16.768], [-8.409, 0.284, 16.776], [-4.334, 3.15, 16.669], [-10.334, 3.064, 16.792], [-5.441, 1.007, 18.589], [-11.38, 1.048, 18.66], [-7.256, 3.904, 18.646], [-1.43, 3.87, 18.679], [-3.797, 4.883, 18.646], [-9.694, 4.904, 18.661], [-3.084, 2.048, 18.651], [-8.937, 2.051, 18.62], [-6.658, 2.122, 20.482], [-0.79, 2.106, 20.479], [-5.964, 4.98, 20.615], [-0.042, 4.967, 20.437], [-2.449, 0.283, 20.518], [-8.319, 0.302, 20.443], [-4.261, 3.145, 20.626], [-10.37, 3.077, 20.437]]}, "structure_relaxed_in_r2scan": {"lattice_angstrom": [[0.0, 5.714, 0.0], [-12.006, 0.0, 0.0], [0.049, -2.328, 38.591]], "species": ["Pd", "Pd", "Ge", "Ge", "Ge", "Pd", "Ge", "Pd", "Pd", "Ge", "Pd", "Ge", "Pd", "Ge", "Pd", "In", "Pd", "In", "P", "In", "P", "P", "In", "P", "Ga", "P", "P", "Ga", "Ga", "In", "In", "In", "P", "P", "P", "Ga", "P", "Ga", "P", "Ga", "P", "P", "In", "P", "In", "P", "In", "Ga", "P", "Ga", "P", "Ga", "P", "P", "In", "P", "In", "P", "In", "Ga", "P", "Ga", "P", "Ga", "P", "P", "In", "P", "In", "P", "In", "Ga", "P", "Ga", "P", "Ga", "P", "P", "P", "P", "In", "In", "In", "Ga", "Ga", "Ga", "P", "P", "P", "P", "P", "In", "In", "P", "In", "Pd", "P", "Pd", "Pd", "Pd", "Pd", "Ge", "Ge", "Pd", "Pd", "Ge", "Ge", "Pd", "Pd", "Pd", "Pd", "Ge", "Ge", "Ge", "Ge", "Ge", "Ge", "Ge", "Ge", "Pd", "Pd", "Pd", "Pd", "Pd", "Pd", "Pd", "Pd", "Ge", "Ge", "Ge", "Ge"], "cartesian_positions_angstrom": [[-9.794, 1.44, -16.48], [-3.679, 1.556, -16.219], [-7.474, 0.376, -16.286], [-1.236, 0.474, -16.224], [-5.398, 3.402, -16.214], [-9.155, 4.282, -16.216], [-11.454, 3.299, -16.349], [-3.008, 4.435, -16.052], [-6.139, 1.621, -14.618], [-2.133, 2.652, -14.572], [0.134, 1.615, -14.484], [-8.477, 2.461, -14.57], [-6.859, 4.432, -14.392], [-4.596, 5.502, -14.277], [-0.386, 4.515, -14.394], [-9.838, 5.582, -13.828], [-2.461, 0.481, -13.452], [-5.879, 2.903, -12.248], [-8.117, 4.524, -12.072], [-9.952, 2.675, -12.077], [-11.987, 4.244, -11.988], [-3.865, 4.557, -11.964], [-2.05, 2.748, -11.834], [-6.013, 1.396, -10.123], [-7.98, 5.727, -10.032], [-10.001, 1.258, -10.0], [-1.983, 1.218, -9.876], [-11.978, 5.632, -10.027], [-4.045, 5.75, -9.947], [-6.014, 2.847, -8.031], [-9.986, 2.855, -8.023], [-1.99, 2.884, -7.977], [-7.988, 4.423, -8.018], [-11.983, 4.394, -7.988], [-4.024, 4.402, -7.987], [-8.004, 0.0, -6.003], [-10.005, 1.308, -6.003], [-4.002, 0.0, -6.003], [-6.003, 1.308, -6.003], [0.0, 0.0, -6.003], [-2.001, 1.308, -6.003], [-8.004, 4.406, -4.002], [-10.005, 2.857, -4.002], [-4.002, 4.406, -4.002], [-6.003, 2.857, -4.002], [0.0, 4.406, -4.002], [-2.001, 2.857, -4.002], [-8.004, 0.0, -2.001], [-10.005, 1.308, -2.001], [-4.002, 0.0, -2.001], [-6.003, 1.308, -2.001], [0.0, 0.0, -2.001], [-2.001, 1.308, -2.001], [-8.004, 4.406, 0.0], [-10.005, 2.857, 0.0], [-4.002, 4.406, 0.0], [-6.003, 2.857, 0.0], [0.0, 4.406, 0.0], [-2.001, 2.857, 0.0], [-8.004, 0.0, 2.001], [-10.005, 1.308, 2.001], [-4.002, 0.0, 2.001], [-6.003, 1.308, 2.001], [0.0, 0.0, 2.001], [-2.001, 1.308, 2.001], [-8.004, 4.406, 4.002], [-10.005, 2.857, 4.002], [-4.002, 4.406, 4.002], [-6.003, 2.857, 4.002], [0.0, 4.406, 4.002], [-2.001, 2.857, 4.002], [-8.004, 0.0, 6.003], [-10.005, 1.308, 6.003], [-4.002, 0.0, 6.003], [-6.003, 1.308, 6.003], [0.0, 0.0, 6.003], [-2.001, 1.308, 6.003], [-7.996, 4.395, 7.959], [-0.018, 4.399, 7.975], [-4.002, 4.403, 8.007], [-10.026, 2.872, 8.009], [-5.978, 2.855, 8.024], [-2.018, 2.836, 8.037], [-8.009, 5.807, 9.846], [-0.008, 5.698, 9.962], [-4.004, 5.612, 10.065], [-10.032, 1.331, 10.026], [-2.036, 1.246, 10.01], [-5.973, 1.322, 10.054], [-8.036, 4.484, 11.78], [-0.154, 4.312, 11.87], [-9.94, 2.765, 12.139], [-2.064, 2.565, 12.187], [-3.871, 4.515, 12.233], [-5.698, 2.433, 12.357], [-6.086, 4.988, 13.208], [-8.301, 5.808, 13.472], [-1.427, 5.722, 13.373], [-11.87, 2.983, 13.98], [-3.809, 4.928, 14.844], [-9.231, 1.92, 14.719], [-5.298, 1.186, 14.76], [-11.636, 0.736, 14.87], [-2.872, 1.98, 14.87], [-9.798, 4.82, 15.091], [-7.472, 3.754, 14.998], [-1.608, 4.025, 15.308], [-6.706, 2.059, 16.685], [-0.708, 2.094, 16.842], [-6.039, 4.942, 16.743], [-0.02, 4.954, 16.956], [-2.507, 0.318, 16.805], [-8.385, 0.259, 16.782], [-4.324, 3.141, 16.671], [-10.354, 3.053, 16.775], [-5.43, 0.984, 18.612], [-11.345, 1.044, 18.659], [-7.269, 3.869, 18.644], [-1.434, 3.85, 18.686], [-3.788, 4.859, 18.668], [-9.683, 4.88, 18.618], [-3.091, 2.026, 18.624], [-8.94, 2.024, 18.575], [-6.682, 2.108, 20.453], [-0.77, 2.099, 20.461], [-5.98, 4.946, 20.608], [-0.013, 4.966, 20.39], [-2.416, 0.273, 20.463], [-8.343, 0.286, 20.433], [-4.29, 3.113, 20.599], [-10.345, 3.071, 20.409]]}}, {"contact_face": "(102)", "contact_strains_percent": [3.9, -5.9], "area_angstrom2": 91.5, "formula": "Ga24Ge31In28P52Pd38", "electron_barrier_eV": 0.97, "hole_barrier_eV": 0.77, "interface_energy_J_per_m2": 0.79, "rough_electron_barriers_at_the_semiconductors_upper_and_lower_faces_from_the_field_in_its_middle_eV": [1.05, 0.88], "k_mesh": [4, 2, 1], "largest_force_eV_per_angstrom": 0.057, "relaxation_settled": true, "thickest_mixed_layer_angstrom": 2.1, "contact_atoms": 69, "contact_atoms_over_3.6_angstrom_from_the_semiconductors": 38, "structure_from_the_learned_potential": {"lattice_angstrom": [[4.002, 5.714, 0.0], [-12.006, 5.714, 0.0], [4.146, -1.231, 38.444]], "species": ["Pd", "Pd", "Ge", "Ge", "Pd", "Pd", "Ge", "Ge", "Ge", "Ge", "Pd", "Pd", "Ge", "Pd", "Pd", "In", "Pd", "Pd", "Pd", "P", "In", "In", "In", "P", "P", "P", "P", "P", "P", "Ga", "Ga", "P", "Ga", "Ga", "In", "In", "In", "In", "P", "P", "P", "P", "Ga", "P", "Ga", "P", "Ga", "P", "Ga", "P", "P", "In", "P", "In", "P", "In", "P", "In", "Ga", "P", "Ga", "P", "Ga", "P", "Ga", "P", "P", "In", "P", "In", "P", "In", "P", "In", "Ga", "P", "Ga", "P", "Ga", "P", "Ga", "P", "P", "In", "P", "In", "P", "In", "P", "In", "Ga", "P", "Ga", "P", "Ga", "P", "Ga", "P", "P", "P", "P", "P", "In", "In", "In", "In", "Ga", "Ga", "P", "P", "Ga", "Ga", "P", "P", "P", "P", "In", "P", "In", "P", "In", "In", "Pd", "Pd", "Pd", "Ge", "Pd", "Pd", "Ge", "Ge", "Pd", "Pd", "Ge", "Ge", "Ge", "Ge", "Pd", "Pd", "Ge", "Pd", "Pd", "Pd", "Pd", "Ge", "Ge", "Pd", "Pd", "Ge", "Ge", "Ge", "Ge", "Pd", "Pd", "Ge", "Ge", "Pd", "Pd", "Pd", "Pd", "Ge", "Ge", "Pd", "Pd", "Ge", "Ge", "Ge", "Ge", "Pd", "Pd", "Ge", "Ge", "Pd", "Pd"], "cartesian_positions_angstrom": [[-1.461, 2.751, -16.078], [0.624, 5.854, -16.067], [2.25, 4.14, -15.4], [0.371, 1.188, -15.295], [-1.501, 7.886, -15.318], [-3.606, 4.688, -15.206], [-3.945, 7.336, -14.963], [-6.136, 4.597, -14.989], [-6.779, 7.516, -14.757], [-8.917, 4.93, -14.614], [-9.26, 7.454, -14.666], [-7.391, 10.059, -14.582], [-3.219, 2.224, -14.408], [0.384, 3.34, -14.036], [2.526, 6.159, -13.845], [-1.325, 5.519, -14.054], [-3.477, 9.103, -13.284], [-5.254, 6.15, -13.278], [-8.959, 5.66, -12.176], [-8.222, 10.305, -12.167], [-9.944, 8.451, -12.088], [-5.97, 8.782, -12.078], [-2.308, 2.739, -11.94], [-0.353, 4.383, -11.931], [-4.333, 4.432, -11.748], [-6.228, 3.424, -11.277], [-9.944, 6.823, -10.164], [-6.013, 7.121, -10.074], [-1.981, 7.249, -10.03], [-7.586, 5.311, -10.127], [-8.032, 11.425, -10.07], [-2.057, 1.258, -9.955], [-0.05, 5.728, -9.992], [-3.993, 5.9, -9.936], [-9.962, 8.487, -8.116], [-6.034, 8.588, -8.004], [-2.027, 2.869, -7.996], [-1.969, 8.64, -7.909], [-8.027, 10.133, -8.039], [0.001, 4.371, -8.02], [-3.975, 4.492, -7.992], [-8.004, 4.394, -7.973], [-8.004, 5.714, -6.003], [-6.003, 7.021, -6.003], [-4.002, 5.714, -6.003], [-2.001, 7.021, -6.003], [4.002, 5.714, -6.003], [-10.005, 7.021, -6.003], [0.0, 5.714, -6.003], [-2.001, 1.308, -6.003], [-8.004, 4.406, -4.002], [-6.003, 8.57, -4.002], [-4.002, 4.406, -4.002], [-6.003, 2.857, -4.002], [-8.004, 10.119, -4.002], [2.001, 2.857, -4.002], [0.0, 4.406, -4.002], [-2.001, 2.857, -4.002], [-8.004, 5.714, -2.001], [-6.003, 7.021, -2.001], [-4.002, 5.714, -2.001], [-2.001, 7.021, -2.001], [4.002, 5.714, -2.001], [-10.005, 7.021, -2.001], [0.0, 5.714, -2.001], [-2.001, 1.308, -2.001], [-8.004, 4.406, 0.0], [-6.003, 8.57, 0.0], [-4.002, 4.406, 0.0], [-6.003, 2.857, 0.0], [-8.004, 10.119, 0.0], [2.001, 2.857, 0.0], [0.0, 4.406, 0.0], [-2.001, 2.857, 0.0], [-8.004, 5.714, 2.001], [-6.003, 7.021, 2.001], [-4.002, 5.714, 2.001], [-2.001, 7.021, 2.001], [4.002, 5.714, 2.001], [-10.005, 7.021, 2.001], [0.0, 5.714, 2.001], [-2.001, 1.308, 2.001], [-8.004, 4.406, 4.002], [-6.003, 8.57, 4.002], [-4.002, 4.406, 4.002], [-6.003, 2.857, 4.002], [-8.004, 10.119, 4.002], [2.001, 2.857, 4.002], [0.0, 4.406, 4.002], [-2.001, 2.857, 4.002], [-8.004, 5.714, 6.003], [-6.003, 7.021, 6.003], [-4.002, 5.714, 6.003], [-2.001, 7.021, 6.003], [4.002, 5.714, 6.003], [-10.005, 7.021, 6.003], [0.0, 5.714, 6.003], [-2.001, 1.308, 6.003], [-7.981, 10.071, 7.932], [-0.011, 4.367, 7.944], [-8.025, 4.405, 7.997], [-4.006, 4.439, 8.038], [-2.028, 2.88, 7.997], [-5.988, 8.554, 7.995], [-2.007, 8.59, 8.04], [-9.999, 8.538, 8.061], [-7.927, 11.384, 9.874], [-0.103, 5.705, 9.88], [-2.0, 1.156, 9.845], [-6.02, 6.926, 9.927], [-8.058, 5.638, 10.029], [-3.954, 5.733, 10.072], [-2.01, 7.115, 10.098], [-9.99, 7.078, 10.17], [-7.895, 10.294, 11.994], [-0.132, 4.644, 11.975], [-6.518, 8.053, 12.069], [-3.949, 4.583, 12.183], [1.944, 3.18, 12.162], [-7.785, 4.545, 12.176], [-1.816, 1.59, 12.291], [-1.767, 8.44, 12.343], [-11.257, 6.615, 13.055], [-1.957, 4.023, 13.409], [-0.013, 6.362, 13.569], [-5.077, 5.935, 13.778], [-5.595, 9.954, 13.645], [-7.52, 6.23, 13.85], [-3.982, 8.134, 14.303], [-0.311, 2.423, 14.743], [-9.772, 8.327, 14.864], [-7.979, 10.702, 15.076], [1.565, 5.124, 15.108], [-7.261, 8.391, 15.151], [-3.161, 2.423, 15.109], [-1.428, 5.443, 15.363], [-1.69, 7.98, 15.295], [-3.81, 4.762, 15.604], [-9.616, 5.874, 15.521], [-7.768, 4.226, 16.134], [-5.772, 6.775, 16.254], [-1.447, 1.267, 16.699], [0.338, 3.786, 16.875], [-7.922, 10.845, 17.521], [-9.718, 7.919, 17.397], [-3.819, 2.632, 17.631], [-1.746, 5.789, 17.74], [-2.31, 8.405, 17.664], [-4.276, 5.418, 17.908], [-4.953, 8.5, 17.886], [-7.03, 5.697, 18.042], [-7.428, 8.365, 18.248], [-9.55, 5.318, 18.167], [0.682, 5.957, 18.294], [-1.533, 3.246, 18.422], [2.28, 4.246, 19.064], [0.39, 1.666, 18.962], [-5.481, 4.066, 19.651], [-3.375, 7.166, 19.638], [-3.631, 2.492, 20.247], [-1.656, 5.488, 20.34], [-7.603, 5.959, 20.419], [-5.548, 8.937, 20.363], [-10.138, 5.816, 20.502], [-8.068, 8.625, 20.664], [3.183, 6.012, 20.774], [1.184, 3.072, 20.944], [0.683, 5.745, 21.064], [-1.332, 3.005, 21.016], [-7.297, 3.534, 21.307], [-5.276, 6.411, 21.133], [-1.444, 7.696, 21.904], [-3.576, 4.692, 21.787]]}, "structure_relaxed_in_r2scan": {"lattice_angstrom": [[4.002, 5.714, 0.0], [-12.006, 5.714, 0.0], [4.167, -1.264, 38.474]], "species": ["Pd", "Pd", "Ge", "Ge", "Pd", "Pd", "Ge", "Ge", "Ge", "Ge", "Pd", "Pd", "Ge", "Pd", "Pd", "In", "Pd", "Pd", "Pd", "P", "In", "In", "In", "P", "P", "P", "P", "P", "P", "Ga", "Ga", "P", "Ga", "Ga", "In", "In", "In", "In", "P", "P", "P", "P", "Ga", "P", "Ga", "P", "Ga", "P", "Ga", "P", "P", "In", "P", "In", "P", "In", "P", "In", "Ga", "P", "Ga", "P", "Ga", "P", "Ga", "P", "P", "In", "P", "In", "P", "In", "P", "In", "Ga", "P", "Ga", "P", "Ga", "P", "Ga", "P", "P", "In", "P", "In", "P", "In", "P", "In", "Ga", "P", "Ga", "P", "Ga", "P", "Ga", "P", "P", "P", "P", "P", "In", "In", "In", "In", "Ga", "Ga", "P", "P", "Ga", "Ga", "P", "P", "P", "P", "In", "P", "In", "P", "In", "In", "Pd", "Pd", "Pd", "Ge", "Pd", "Pd", "Ge", "Ge", "Pd", "Pd", "Ge", "Ge", "Ge", "Ge", "Pd", "Pd", "Ge", "Pd", "Pd", "Pd", "Pd", "Ge", "Ge", "Pd", "Pd", "Ge", "Ge", "Ge", "Ge", "Pd", "Pd", "Ge", "Ge", "Pd", "Pd", "Pd", "Pd", "Ge", "Ge", "Pd", "Pd", "Ge", "Ge", "Ge", "Ge", "Pd", "Pd", "Ge", "Ge", "Pd", "Pd"], "cartesian_positions_angstrom": [[-1.482, 2.812, -16.101], [0.634, 5.918, -16.074], [2.113, 4.169, -15.257], [0.373, 1.175, -15.463], [-1.542, 7.922, -15.28], [-3.665, 4.62, -15.2], [-3.925, 7.292, -14.862], [-6.19, 4.636, -15.038], [-6.804, 7.517, -14.787], [-8.988, 4.97, -14.573], [-9.276, 7.471, -14.689], [-7.452, 10.056, -14.612], [-3.232, 2.196, -14.406], [0.282, 3.131, -13.943], [2.599, 6.276, -13.845], [-1.315, 5.438, -14.168], [-3.525, 9.228, -13.249], [-5.349, 6.107, -13.248], [-8.941, 5.735, -12.114], [-8.261, 10.376, -12.201], [-9.924, 8.468, -12.084], [-5.986, 8.844, -12.076], [-2.322, 2.733, -11.932], [-0.392, 4.398, -11.967], [-4.345, 4.409, -11.735], [-6.225, 3.383, -11.276], [-9.957, 6.85, -10.15], [-6.015, 7.127, -10.084], [-1.967, 7.222, -10.041], [-7.559, 5.293, -10.115], [-8.04, 11.452, -10.089], [-2.071, 1.259, -9.941], [-0.042, 5.694, -10.002], [-3.997, 5.901, -9.942], [-9.956, 8.494, -8.113], [-6.044, 8.582, -8.003], [-2.029, 2.87, -7.99], [-1.966, 8.623, -7.922], [-8.026, 10.145, -8.049], [0.002, 4.367, -8.018], [-3.98, 4.49, -7.996], [-8.003, 4.383, -7.968], [-8.004, 5.714, -6.003], [-6.003, 7.021, -6.003], [-4.002, 5.714, -6.003], [-2.001, 7.021, -6.003], [4.002, 5.714, -6.003], [-10.005, 7.021, -6.003], [0.0, 5.714, -6.003], [-2.001, 1.308, -6.003], [-8.004, 4.406, -4.002], [-6.003, 8.57, -4.002], [-4.002, 4.406, -4.002], [-6.003, 2.857, -4.002], [-8.004, 10.119, -4.002], [2.001, 2.857, -4.002], [0.0, 4.406, -4.002], [-2.001, 2.857, -4.002], [-8.004, 5.714, -2.001], [-6.003, 7.021, -2.001], [-4.002, 5.714, -2.001], [-2.001, 7.021, -2.001], [4.002, 5.714, -2.001], [-10.005, 7.021, -2.001], [0.0, 5.714, -2.001], [-2.001, 1.308, -2.001], [-8.004, 4.406, 0.0], [-6.003, 8.57, 0.0], [-4.002, 4.406, 0.0], [-6.003, 2.857, 0.0], [-8.004, 10.119, 0.0], [2.001, 2.857, 0.0], [0.0, 4.406, 0.0], [-2.001, 2.857, 0.0], [-8.004, 5.714, 2.001], [-6.003, 7.021, 2.001], [-4.002, 5.714, 2.001], [-2.001, 7.021, 2.001], [4.002, 5.714, 2.001], [-10.005, 7.021, 2.001], [0.0, 5.714, 2.001], [-2.001, 1.308, 2.001], [-8.004, 4.406, 4.002], [-6.003, 8.57, 4.002], [-4.002, 4.406, 4.002], [-6.003, 2.857, 4.002], [-8.004, 10.119, 4.002], [2.001, 2.857, 4.002], [0.0, 4.406, 4.002], [-2.001, 2.857, 4.002], [-8.004, 5.714, 6.003], [-6.003, 7.021, 6.003], [-4.002, 5.714, 6.003], [-2.001, 7.021, 6.003], [4.002, 5.714, 6.003], [-10.005, 7.021, 6.003], [0.0, 5.714, 6.003], [-2.001, 1.308, 6.003], [-7.97, 10.09, 7.94], [-0.006, 4.369, 7.946], [-8.025, 4.4, 7.995], [-4.005, 4.426, 8.019], [-2.021, 2.87, 8.004], [-5.992, 8.547, 8.004], [-2.01, 8.582, 8.035], [-9.983, 8.552, 8.051], [-7.916, 11.419, 9.878], [-0.087, 5.697, 9.889], [-2.001, 1.176, 9.879], [-6.022, 6.928, 9.954], [-8.061, 5.64, 10.026], [-3.96, 5.707, 10.046], [-2.013, 7.093, 10.08], [-9.971, 7.103, 10.147], [-7.876, 10.311, 11.977], [-0.112, 4.593, 11.966], [-6.543, 8.006, 12.131], [-3.915, 4.514, 12.116], [1.986, 3.141, 12.202], [-7.776, 4.53, 12.173], [-1.855, 1.536, 12.358], [-1.758, 8.398, 12.32], [-11.263, 6.576, 13.092], [-1.918, 4.021, 13.437], [-0.018, 6.249, 13.627], [-5.032, 5.803, 13.753], [-5.57, 9.911, 13.655], [-7.494, 6.15, 13.886], [-4.004, 8.05, 14.288], [-0.315, 2.412, 14.801], [-9.785, 8.299, 14.866], [-7.972, 10.656, 15.095], [1.557, 5.063, 15.206], [-7.32, 8.332, 15.213], [-3.1, 2.354, 15.11], [-1.648, 5.663, 15.33], [-1.643, 8.147, 15.193], [-3.851, 4.681, 15.593], [-9.594, 5.854, 15.531], [-7.797, 4.107, 16.142], [-5.74, 6.753, 16.217], [-1.43, 1.184, 16.744], [0.379, 3.682, 16.947], [-7.86, 10.806, 17.536], [-9.732, 7.868, 17.449], [-3.762, 2.674, 17.625], [-1.771, 5.607, 17.752], [-2.236, 8.325, 17.647], [-4.278, 5.377, 17.906], [-4.967, 8.439, 17.926], [-6.995, 5.643, 18.009], [-7.451, 8.363, 18.239], [-9.49, 5.307, 18.192], [0.621, 5.95, 18.274], [-1.49, 3.152, 18.462], [2.305, 4.33, 19.087], [0.378, 1.559, 19.03], [-5.496, 4.057, 19.66], [-3.347, 7.129, 19.596], [-3.658, 2.449, 20.265], [-1.672, 5.491, 20.42], [-7.542, 6.13, 20.348], [-5.606, 8.775, 20.388], [-10.054, 5.766, 20.516], [-8.087, 8.686, 20.685], [3.152, 6.014, 20.845], [1.157, 3.101, 20.94], [0.652, 5.738, 21.15], [-1.34, 2.999, 21.023], [-7.334, 3.534, 21.256], [-5.227, 6.36, 21.145], [-1.453, 7.725, 21.974], [-3.621, 4.618, 21.812]]}}], "notes_on_the_results": {"notes": ["in 1 of its 3 cells the two crystals have mixed, so the interface isn't abrupt: the barrier there is that of the mixed layer found, and not of the contact's own crystal and face, and the interface energy includes the heat of that reaction, as far as this thin cell and short search let it go", "the search could add or remove atoms at the chemical potentials given, as if from a reservoir, and the interface energy includes what that gained; had the two crystals been their only source, with pure elements left over or the alloy's proportions shifted, the same cells would give 1.09 J/m², or less if those elements reacted in turn"]}, "run_times": ["structure search with the learned potential PET-MAD, 3 runs (131 to 243 atoms): 535 to 814 s each on 16 vCPUs (AMD EPYC, Intel Xeon).", "r²SCAN relaxation in our DFT code (243 atoms): 354 s on 60 vCPUs (AMD EPYC).", "r²SCAN single point in our DFT code (243 atoms): 789 s on 60 vCPUs (AMD EPYC).", "r²SCAN relaxation in our DFT code, 2 runs (131 to 173 atoms): 115 to 413 s each on 16 vCPUs (AMD EPYC).", "r²SCAN single point in our DFT code, 2 runs (131 to 173 atoms): 168 to 352 s each on 16 vCPUs (AMD EPYC, Intel Xeon)."]}